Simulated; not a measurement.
{"title": "NH₃(g) + CH₃* → NH₂* + CH₄(g), at a surface In atom next to Ga on otherwise H-covered GaN(0001)", "sort": "exchange with a surface group", "process": "epitaxy on GaN from the vapour, or its doping, pretreatment or contamination", "equation": "NH₃(g) + CH₃* → NH₂* + CH₄(g)", "surface": "H-covered GaN(0001): the face that ends in Ga. Three top atoms in four bear H, except at the reacting site. The site is two neighbouring top atoms (In and Ga), of which the first bears CH₃ and the second H. The step takes place at the first of those two atoms. In the equation, * marks a group on the surface.", "molecules": ["ammonia"], "series": [{"series": "exchange with a surface group, as the site's atoms change (reaction: NH₃(g) + CH₃* → NH₂* + CH₄(g); crystal: GaN; face: (0001); cover of the other sites: H; other atom's group: H)", "what_changes": "the site's atoms", "here": "at a surface In atom next to Ga, with one top atom in four uncovered"}], "method": {"slab": "The slab has 8 atomic layers, and was built at the bulk's r²SCAN+rVV10 lattice constants. Its lowest two layers are held, as is the underside's ending of H on three dangling bonds in four and BF₃ on the fourth. The top's reconstruction and cover were chosen, and weren't tested against others. For this record DFT relaxed all but the 45 held atoms of the slab's 129 (Ga₄₇InB₃CH₂₀N₄₈F₉), in a periodic cell of 11.01 by 11.01 Å at 120° (1.05 nm²) that is 27.5 Å high.", "dft": "Plane-wave PAW DFT in our DFT code, with a cutoff of 570 eV (around which the plane waves fade out), a 2×2 mesh of k-points shifted from Γ by 0.5 and 0.5 of a step, Gaussian smearing of 0.02 eV and a dipole correction. Each gas is one molecule in a box, at the same cutoff. Structures were converged on r²SCAN+rVV10's own forces, to 0.03 eV/Å unless a doubt says otherwise, by our optimiser, in which a learned potential only chooses the next point. Each energy is then a single point with a search for lower electronic states, magnetic ones included. The values in HSE06-D3(BJ), rev-vdW-DF2, RPBE and ωB97M-V are such single points on r²SCAN+rVV10's structures, and not those methods' own minima or saddles. RPBE has no dispersion term, so can put a state that dispersion binds, as it does a large adsorbed molecule, far too high.", "search": "Paths were searched with the potential PET-MAD (PET-MAD-S 1.6, learned from r²SCAN without spin), with D3(BJ) added. From 1 choice of reacting atoms it relaxed 98 poses with the bonds half made, tried to climb from 4 of them to saddles, and drove the bonds from 10 other starts, and found 14 paths, repeats included. One of the lowest paths was then tried in DFT. Each saddle has a negative curvature in DFT, and was followed down on both sides. A lower path, or another reaction altogether, may exist. Any barrier between the gas and the path's start wasn't searched for in DFT.", "zero_point_terms": "They are harmonic, from the vibrations of 12 atoms at and around the reacting bonds, with all the others held. Each is for r²SCAN+rVV10's own states, and needn't suit a method whose value is between others.", "warnings": "The optimiser's points go through the program's interface for dynamics, which can warn of a trajectory's energy whenever the search jumps to an unrelated structure. A real change of electronic state at a given structure shows against its single point, and is then listed as a doubt."}, "known_errors": ["This sort of step hasn't been checked against measurements. Where 17 of our saddles' energies from the gas were set against experiments, mostly for small molecules on silicon and metals, r²SCAN+rVV10 was off by 0.38 eV on average (70% of their mean size), and too low in 16. On the same structures the error was 0.30 eV (55%) in rev-vdW-DF2, 0.28 eV (51%) in RPBE.", "In 94 random steps of this kind, a second search with two to four times the tries found a path more than 0.1 eV lower, or one with no barrier, in 6, where barriers averaged 1.0 eV. Six slower ones hadn't ended, and neither search can find a mechanism that wasn't among its routes.", "On our structures, mostly of non-metals, VASP's single points repeated 133 of r²SCAN+rVV10's barriers to 0.008 eV on average (1% of their mean size), and 159 reaction energies to 0.012 eV (1%). A finer k-mesh moved such values by under 0.01 eV on average (under 1%), and by 0.17 eV at most.", "Energies are electronic ones, extrapolated to no smearing, with no zero-point, thermal or entropy terms and no spin–orbit coupling. They hold for this slab and coverage, and the slab's size wasn't varied for this case."], "reacting_bonds": {"site_and_mechanism": "the molecule's H atom bonds to the surface group's C atom, and the rest of the molecule stays on the surface", "bonds_to_form": ["H131–C126"], "bonds_to_break": ["N130–H131", "In6–C126"], "pairs_that_the_search_drew_together": ["N130–In6"]}, "outcome": "One saddle was found on the path.", "values": [{"quantity": "barrier", "definition": "The energy of the saddle less that of the path's start.", "eV": {"r²SCAN+rVV10": 1.46, "HSE06-D3(BJ)": 1.55, "rev-vdW-DF2": 1.43, "RPBE": 1.48, "ωB97M-V": 1.66}, "agreement": "The slab's 4 methods with dispersion span 0.23 eV, or 16% of r²SCAN+rVV10's value.", "zero_point_term_to_add_eV": {"r²SCAN+rVV10": -0.17}}, {"quantity": "saddle's energy from the gas", "definition": "The energy of the saddle less that of the reactants apart. It's negative where the saddle lies below the gas's level.", "eV": {"r²SCAN+rVV10": -0.46, "HSE06-D3(BJ)": -0.36, "rev-vdW-DF2": -0.25, "RPBE": 0.4, "ωB97M-V": -0.27}, "agreement": "The slab's 4 methods with dispersion agree on the sign, and span 0.21 eV, or 46% of r²SCAN+rVV10's value. RPBE, without dispersion, has the opposite sign to r²SCAN+rVV10.", "zero_point_term_to_add_eV": {"r²SCAN+rVV10": -0.02}}, {"quantity": "reverse barrier", "definition": "The energy of the saddle less that of the path's end.", "eV": {"r²SCAN+rVV10": 0.8, "HSE06-D3(BJ)": 0.81, "rev-vdW-DF2": 0.81, "RPBE": 0.85, "ωB97M-V": 0.94}, "agreement": "The slab's 4 methods with dispersion span 0.14 eV, or 17% of r²SCAN+rVV10's value.", "zero_point_term_to_add_eV": {"r²SCAN+rVV10": -0.11}}, {"quantity": "adsorption energy", "definition": "The energy of the path's start less that of the reactants apart. It's negative where the gas binds, before it reacts. Only places near the reacting sites were searched.", "eV": {"r²SCAN+rVV10": -1.92, "HSE06-D3(BJ)": -1.91, "rev-vdW-DF2": -1.68, "RPBE": -1.08, "ωB97M-V": -1.93}, "agreement": "The slab's 4 methods with dispersion agree on the sign, and span 0.25 eV, or 13% of r²SCAN+rVV10's value. RPBE, without dispersion, has the same sign as r²SCAN+rVV10.", "zero_point_term_to_add_eV": {"r²SCAN+rVV10": 0.14}}, {"quantity": "reaction energy", "definition": "The energy of the products apart less that of the reactants apart. It's negative where the step releases energy. The surface after was relaxed from this path's end, and may not be in its lowest form.", "eV": {"r²SCAN+rVV10": -0.93, "HSE06-D3(BJ)": -0.82, "rev-vdW-DF2": -0.82, "RPBE": -0.65, "ωB97M-V": -0.84}, "agreement": "The slab's 4 methods with dispersion agree on the sign, and span 0.11 eV, or 12% of r²SCAN+rVV10's value. RPBE, without dispersion, has the same sign as r²SCAN+rVV10.", "zero_point_term_to_add_eV": {"r²SCAN+rVV10": 0.05}}, {"quantity": "reaction energy before anything leaves", "definition": "The energy of the path's end less that of the reactants apart.", "eV": {"r²SCAN+rVV10": -1.26, "HSE06-D3(BJ)": -1.17, "rev-vdW-DF2": -1.07, "RPBE": -0.45, "ωB97M-V": -1.22}, "agreement": "The slab's 4 methods with dispersion agree on the sign, and span 0.19 eV, or 15% of r²SCAN+rVV10's value. RPBE, without dispersion, has the same sign as r²SCAN+rVV10.", "zero_point_term_to_add_eV": {"r²SCAN+rVV10": 0.09}}, {"quantity": "desorption energy of what leaves", "definition": "The energy of the products apart less that of the path's end. It includes the surface's relaxation afterwards, and no barrier to it was searched for.", "eV": {"r²SCAN+rVV10": 0.34, "HSE06-D3(BJ)": 0.35, "rev-vdW-DF2": 0.24, "RPBE": -0.2, "ωB97M-V": 0.38}, "agreement": "The slab's 4 methods with dispersion agree on the sign, and span 0.14 eV, or 41% of r²SCAN+rVV10's value. RPBE, without dispersion, has the opposite sign to r²SCAN+rVV10.", "zero_point_term_to_add_eV": {"r²SCAN+rVV10": -0.04}}], "rate_constants": {"about": "log₁₀ of rates in s⁻¹ over one saddle at one site, by harmonic transition-state theory. Each takes its method's energies, and r²SCAN+rVV10's quantum vibrations of the atoms that the zero-point terms cover, with those under 50 cm⁻¹ raised to that. The spread is that of the methods with dispersion. It isn't the whole error, since tunnelling, other paths, anharmonic motion and the other atoms' entropy are left out. None is given where a barrier is too low for the theory, or from a molecule that the method binds by under 3kT. They haven't been checked against measurements, and aren't rates of growth or etching.", "tables": [{"of": "From the gas over the saddle. It's for a free site and an ideal gas at 1 Torr, and holds while adsorbed molecules mostly desorb again. None is given where they would mostly fill the site.", "rates": [{"celsius": 700, "log10_per_second": {"r²SCAN+rVV10": 4.1, "HSE06-D3(BJ)": 3.6, "rev-vdW-DF2": 3.0, "RPBE": -0.4, "ωB97M-V": 3.1}, "spread_in_decades": 1.1}, {"celsius": 900, "log10_per_second": {"r²SCAN+rVV10": 3.8, "HSE06-D3(BJ)": 3.3, "rev-vdW-DF2": 2.9, "RPBE": 0.1, "ωB97M-V": 2.9}, "spread_in_decades": 0.9}, {"celsius": 1100, "log10_per_second": {"r²SCAN+rVV10": 3.5, "HSE06-D3(BJ)": 3.2, "rev-vdW-DF2": 2.8, "RPBE": 0.4, "ωB97M-V": 2.8}, "spread_in_decades": 0.7}]}, {"of": "From the path's start over the saddle. The molecule can desorb instead, so this doesn't rank gases by how readily they react.", "rates": [{"celsius": 700, "log10_per_second": {"r²SCAN+rVV10": 6.1, "HSE06-D3(BJ)": 5.6, "rev-vdW-DF2": 6.2, "RPBE": 5.9, "ωB97M-V": 5.0}, "spread_in_decades": 1.2}, {"celsius": 900, "log10_per_second": {"r²SCAN+rVV10": 7.2, "HSE06-D3(BJ)": 6.8, "rev-vdW-DF2": 7.3, "RPBE": 7.1, "ωB97M-V": 6.3}, "spread_in_decades": 1.0}, {"celsius": 1100, "log10_per_second": {"r²SCAN+rVV10": 8.1, "HSE06-D3(BJ)": 7.7, "rev-vdW-DF2": 8.2, "RPBE": 8.0, "ωB97M-V": 7.3}, "spread_in_decades": 0.9}]}, {"of": "Backwards from the path's end over the saddle. The molecule can desorb instead, so this doesn't rank gases by how readily they react.", "rates": [{"celsius": 700, "log10_per_second": {"r²SCAN+rVV10": 8.6, "HSE06-D3(BJ)": 8.6, "rev-vdW-DF2": null, "RPBE": null, "ωB97M-V": 7.9}}, {"celsius": 900, "log10_per_second": {"r²SCAN+rVV10": null, "HSE06-D3(BJ)": 9.2, "rev-vdW-DF2": null, "RPBE": null, "ωB97M-V": 8.6}}]}]}, "states": {"about": "All of these are r²SCAN+rVV10's, unless a key names another method. An atom's number is its place in the cell, and a bonded neighbour is any atom within about 1.3 times the sum of the covalent radii, which at a saddle can be a mere contact. Energies count from the surface before the step, with any arriving gas far away. An imaginary wavenumber is from DFT's curvature along a direction that the optimiser's model gave, so its size is a lower limit. Stiff vibrations are the harmonic ones above 1300 cm⁻¹, of the atoms around the reacting bonds alone. A slab's gap and edges are those of the whole thin slab at its k-points, surface states and underside included, so they aren't the material's own. Those points omit Γ, so they can overstate even the slab's gap, and serve only to compare states. Where a molecule has no bound empty level, its LUMO is a state of its box. The dipole is the whole cell's, and is positive where its positive end is on top.", "in_order": [{"state": "the surface before the step", "is": "a minimum", "lengths_Å": {"In6–C126": 2.15}, "stiff_vibrations_per_cm": [1442, 1450, 3052, 3137, 3157], "bonded_neighbours_Å": {"In6": "C126 2.15, N17 2.17, N16 2.18, N20 2.19", "C126": "H129 1.09, H128 1.09, H127 1.09, In6 2.15"}, "bader_charges_e": {"In6": 1.45, "C126": -0.37}, "gap_eV": {"r²SCAN+rVV10": 3.17, "HSE06-D3(BJ)": 4.08}, "band_edges_from_the_vacuum_eV": {"r²SCAN+rVV10": {"highest_filled": -6.86, "lowest_empty": -3.68}, "HSE06-D3(BJ)": {"highest_filled": -7.4, "lowest_empty": -3.32}}, "dipole_e_Å": 0.77}, {"state": "the arriving gas", "is": "a molecule of NH₃", "lengths_Å": {"N130–H131": 1.01}, "stiff_vibrations_per_cm": [1670, 1670, 3475, 3593, 3595], "bonded_neighbours_Å": {"N130": "H133 1.01, H131 1.01, H132 1.01", "H131": "N130 1.01"}, "bader_charges_e": {"N130": -1.05, "H131": 0.35}, "homo_lumo_gap_eV": {"r²SCAN+rVV10": 6.24, "HSE06-D3(BJ)": 6.76}}, {"state": "the path's start", "is": "a minimum", "energy_eV": -1.92, "lengths_Å": {"H131–C126": 2.5, "N130–H131": 1.02, "In6–C126": 2.16, "N130–In6": 3.68}, "bonded_neighbours_Å": {"In6": "N17 2.16, N16 2.17, N20 2.17, C126 2.16", "C126": "H127 1.09, H128 1.09, H129 1.09, In6 2.16", "N130": "H131 1.02, H132 1.02, H133 1.02, Ga1 2.05", "H131": "N130 1.02"}, "bader_charges_e": {"In6": 1.47, "C126": -0.38, "N130": -1.18, "H131": 0.43, "sum over the atoms from the gas": 0.13}, "gap_eV": {"r²SCAN+rVV10": 3.25, "HSE06-D3(BJ)": 4.15}, "dipole_e_Å": 1.21, "other_bonds_since_the_reactants": "Ga1–N130 formed"}, {"state": "the saddle", "is": "a saddle", "energy_eV": -0.46, "lengths_Å": {"H131–C126": 1.29, "N130–H131": 1.54, "In6–C126": 2.38, "N130–In6": 3.27}, "angles_deg": {"N130–H131–C126": 163, "In6–C126–H131": 69}, "imaginary_wavenumber_per_cm": 957, "bonded_neighbours_Å": {"In6": "N16 2.10, N17 2.11, N20 2.13, C126 2.38", "C126": "H128 1.09, H129 1.09, H127 1.10, H131 1.29, In6 2.38", "N130": "H133 1.02, H132 1.02, Ga1 1.92", "H131": "C126 1.29"}, "bader_charges_e": {"In6": 1.6, "C126": -0.41, "N130": -1.26, "H131": 0.33}, "gap_eV": {"r²SCAN+rVV10": 3.2, "HSE06-D3(BJ)": 4.09}, "dipole_e_Å": 1.14, "other_bonds_since_the_reactants": "Ga1–N130 formed"}, {"state": "the path's end", "is": "a minimum", "energy_eV": -1.26, "lengths_Å": {"H131–C126": 1.09, "N130–H131": 4.05, "In6–C126": 4.0, "N130–In6": 2.29}, "bonded_neighbours_Å": {"In6": "N16 2.11, N17 2.12, N20 2.15, N130 2.29", "C126": "H131 1.09, H129 1.09, H127 1.09, H128 1.09", "N130": "H133 1.02, H132 1.02, Ga1 2.03, In6 2.29", "H131": "C126 1.09"}, "bader_charges_e": {"In6": 1.6, "C126": -0.06, "N130": -1.28, "H131": -0.01}, "gap_eV": {"r²SCAN+rVV10": 3.04, "HSE06-D3(BJ)": 3.9}, "dipole_e_Å": 1.2, "other_bonds_since_the_reactants": "Ga1–N130 formed"}, {"state": "the surface after the step", "is": "a minimum", "lengths_Å": {"N130–In6": 2.28}, "stiff_vibrations_per_cm": [1533, 3447, 3541], "bonded_neighbours_Å": {"In6": "N16 2.11, N17 2.12, N20 2.16, N130 2.28", "N130": "H133 1.02, H132 1.02, Ga1 2.03, In6 2.28"}, "bader_charges_e": {"In6": 1.61, "N130": -1.28}, "gap_eV": {"r²SCAN+rVV10": 2.99, "HSE06-D3(BJ)": 3.85}, "band_edges_from_the_vacuum_eV": {"r²SCAN+rVV10": {"highest_filled": -6.43, "lowest_empty": -3.44}, "HSE06-D3(BJ)": {"highest_filled": -6.94, "lowest_empty": -3.09}}, "dipole_e_Å": 1.04, "other_bonds_since_the_reactants": "Ga1–N130 formed"}, {"state": "the leaving gas", "is": "a molecule of CH₄", "lengths_Å": {"H131–C126": 1.09}, "bonded_neighbours_Å": {"C126": "H131 1.09, H128 1.09, H127 1.09, H129 1.09", "H131": "C126 1.09"}, "bader_charges_e": {"C126": 0.02, "H131": -0.01}, "homo_lumo_gap_eV": {"r²SCAN+rVV10": 9.74, "HSE06-D3(BJ)": 10.18}}]}, "structures": {"about": "Positions in Å of the reacting groups and the atoms that hold them, with the vacuum along +z. The slab is periodic in its plane, so two bonded atoms may be printed a cell apart. The minima and saddles are r²SCAN+rVV10's.", "the path's start": "Ga1 3.67 -0.04 16.29; In6 3.65 3.18 16.76; N16 4.64 1.52 15.78; N17 1.73 3.18 15.77; N20 4.65 4.83 15.77; C126 3.67 3.25 18.92; H127 3.71 4.30 19.24; H128 2.76 2.82 19.33; H129 4.56 2.76 19.32; N130 3.65 -0.15 18.33; H131 3.68 0.76 18.79; H132 4.46 -0.70 18.65; H133 2.80 -0.64 18.64", "the saddle": "Ga1 3.66 -0.04 16.40; In6 3.66 3.12 16.56; N16 4.67 1.48 15.73; N17 1.71 3.17 15.77; N20 4.65 4.84 15.79; C126 3.63 3.06 18.94; H127 3.88 4.10 18.66; H128 2.65 3.09 19.41; H129 4.42 2.82 19.67; N130 3.63 0.34 18.28; H131 3.64 1.87 18.45; H132 4.44 -0.02 18.77; H133 2.81 -0.04 18.74", "the path's end": "Ga1 3.67 0.07 16.36; In6 3.65 3.01 16.59; N16 4.73 1.49 15.61; N17 1.71 3.16 15.77; N20 4.62 4.79 15.85; C126 3.70 6.24 18.96; H127 4.59 6.67 18.50; H128 2.76 6.51 18.47; H129 3.64 6.64 19.97; N130 3.54 1.23 18.02; H131 3.79 5.15 19.01; H132 4.38 1.19 18.59; H133 2.74 1.12 18.63"}, "run_times": ["relaxations with the learned potential PET-MAD and D3(BJ) (129 atoms): 51 s on 8 vCPUs (AMD EPYC).", "search for the step's paths with the learned potential PET-MAD and D3(BJ) (133 atoms): 1,034 s on 16 vCPUs (AMD EPYC).", "r²SCAN+rVV10 relaxation in our DFT code, with the learned potential PET-MAD choosing the steps, 3 runs (128 to 133 atoms): 111 to 182 s each on 16 vCPUs (AMD EPYC).", "r²SCAN+rVV10 single point in our DFT code, with a search for lower electronic states, 6 runs (128 to 133 atoms): 206 to 281 s each on 16 vCPUs (AMD EPYC, Intel Xeon).", "r²SCAN+rVV10 relaxation of a molecule in our DFT code, with the learned potential PET-MAD choosing the steps, 2 runs (4 to 5 atoms): 22 to 30 s each on 8 vCPUs (AMD EPYC).", "r²SCAN+rVV10 single point of a molecule in our DFT code, with a search for lower electronic states, 2 runs (4 to 5 atoms): 16 to 28 s each on 8 vCPUs (AMD EPYC, Intel Xeon).", "r²SCAN+rVV10 search for saddles and their ends in our DFT code, with the learned potential PET-MAD choosing the steps (133 atoms): 987 s on 16 vCPUs (AMD EPYC).", "rev-vdW-DF2 single point of a molecule in our DFT code, with a search for lower electronic states, 2 runs (4 to 5 atoms): 11 to 23 s each on 8 vCPUs (AMD EPYC, Intel Xeon).", "RPBE single point of a molecule in our DFT code, with a search for lower electronic states, 2 runs (4 to 5 atoms): 7 to 16 s each on 8 vCPUs (AMD EPYC, Intel Xeon).", "HSE06-D3(BJ) single point of a molecule in our DFT code, with a search for lower electronic states, 2 runs (4 to 5 atoms): 12 to 22 s each on 8 vCPUs (AMD EPYC, Intel Xeon).", "ωB97M-V single point of a molecule in our DFT code, with a search for lower electronic states, 2 runs (4 to 5 atoms): 30 to 68 s each on 8 vCPUs (AMD EPYC, Intel Xeon).", "rev-vdW-DF2 single point in our DFT code, with a search for lower electronic states (129 atoms): 187 s on 16 vCPUs (AMD EPYC).", "RPBE single point in our DFT code, with a search for lower electronic states (129 atoms): 84 s on 16 vCPUs (AMD EPYC).", "HSE06-D3(BJ) single point in our DFT code, with a search for lower electronic states (129 atoms): 31 s on one H200.", "ωB97M-V single point in our DFT code, with a search for lower electronic states (129 atoms): 70 s on one H200.", "rev-vdW-DF2 single points on 4 structures in our DFT code, with a search for lower electronic states (133 atoms): 554 s on 16 vCPUs (AMD EPYC).", "RPBE single points on 4 structures in our DFT code, with a search for lower electronic states (133 atoms): 475 s on 16 vCPUs (AMD EPYC).", "HSE06-D3(BJ) single points on 4 structures in our DFT code, with a search for lower electronic states (133 atoms): 115 s on one H200.", "ωB97M-V single points on 4 structures in our DFT code, with a search for lower electronic states (133 atoms): 242 s on one H200.", "r²SCAN+rVV10 force constants by finite differences in our DFT code, 5 runs (128 to 133 atoms): 985 to 3,017 s each on 16 vCPUs (AMD EPYC, Intel Xeon).", "r²SCAN+rVV10 force constants by finite differences in our DFT code, 2 runs (4 to 5 atoms): 49 to 114 s each on 8 vCPUs (AMD EPYC, Intel Xeon)."]}